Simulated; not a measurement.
{"formula": "Li2Nd2Si3", "space_group": "Cmcm", "property": "Seebeck coefficient against doping and temperature", "of": {"carriers": "holes"}, "method": {"name": "Boltzmann equation at a constant relaxation time, on HSE06's bands without spin–orbit coupling, as our own script fitted them to its levels and r²SCAN's", "program": "Our DFT code and BoltzTraP2 26.3.1", "known_error": "In our tests on five undoped semimetals at 300 K, it had the wrong sign in two, and missed the measured coefficients by 8 to 79 μV/K, while it gave another, Fe₂VAl, a false gap of about 1 eV. In later tests with our DFT code on ScAs and WSi₂, whose bands overlap by over 1 eV, it had the right signs, and missed their small coefficients by up to 7 μV/K. Our only test on a doped crystal whose bands overlap by over 0.1 eV in r²SCAN was Cu₃SbSe₄, which is really a semiconductor, and there it missed measured coefficients by up to 370 μV/K. Those tests were with spin–orbit coupling."}, "notes": ["BoltzTraP2 interpolated the bands from 690 k-points that symmetry leaves distinct, and misses further points near the edges by about 20 meV.", "Each mass is that of one parabolic band with as many holes and the same conductivity or Seebeck coefficient. Those are of the holes alone, and count the undoped crystal's own among them.", "The values without an axis are for grains of all orientations side by side.", "While one sign of carrier conducts, the coefficient depends on how the relaxation time changes with energy, and not on its length. The second set of values has scattering in proportion to the density of states, which in doped crystals missed measurements by more, nearly always falling short, and sometimes had the wrong sign. Among undoped semimetals it had the measured sign in CoSi, NbP, NbAs, TaAs and ScAs, but on r²SCAN's bands not in Fe₂VAl.", "Doping only moves the Fermi level in the static crystal's bands, which is crude at 10²¹ per cm³. Phonon drag and polarons are left out, and whether the crystal can be so doped or so heated isn't calculated.", "The remaining notes are on the crystal's structure and ground state.", "Nd is calculated as trivalent, with its 4f electrons held in the core, so their moment and levels are left out. Its PAW file is pslibrary's, regenerated with an added f projector that was set by agreement with VASP."], "caution": "Some of these results are doubtful; see the notes after them.", "values": {"seebeck_coefficient_microvolt_per_K": null}, "structure": {"cell": {"a": 4.412, "b": 18.525, "c": 6.825}, "sites": [["Li", "8f", 0, 0.1887, 0.0605], ["Nd", "4c", 0, 0.3416, 0.25], ["Nd", "4c", 0, 0.5525, 0.25], ["Si", "4c", 0, 0.7197, 0.25], ["Si", "8f", 0, 0.0574, 0.5759]], "relaxed_in": "r²SCAN", "starting_structure": "a calculated one from the Materials Project"}, "ground_state": {"method": "r²SCAN", "program": "our DFT code", "energy_above_hull_meV_per_atom": 0, "magnetic_order_without_4f_moments": "none"}, "notes_on_the_results": {"notes": ["The interpolation misses further points near the edges by about 20 meV, which is more than our check allows. So the figures are only a guide, and aren't counted as this crystal's values.", "The bands are r²SCAN's, corrected by a fit to HSE06's own levels at 100 k-points. Near the edges the fit misses a point that is left out of it by about 27 meV, on average.", "The bands have an overlap of 0.42 eV, against an overlap of 0.40 eV in r²SCAN. A narrow gap or an overlap can change much with the method, and these results with it. The 4f electrons of Nd are held in the core. That leaves out their moments, which would scatter the carriers, and their levels, which may lie in the gap and trap them.", "Within 0.3 eV of their top, the valence bands have maxima at a point near k = (0.2, 0.01, 0) (2 valleys), at a point near k = (0, 0, 0.15) (2 valleys, 0.05 eV lower), at a point near k = (0, 1, 0.08) (2 valleys, 0.10 eV lower), at a point near k = (0, 0.67, 0.33) (4 valleys, 0.15 eV lower) and further off at other points. Here k is in the reciprocal axes of the conventional cell. Valleys with a barrier of under 15 meV between them count as one.", "These bands leave out spin–orbit coupling, which our DFT code can't give with the PAW files that we made to hold 4f in the core. It would change the coefficient wherever it splits or moves a band's edge. In VASP's r²SCAN, the bands have an overlap of 0.38 eV with it, and an overlap of 0.42 eV without.", "If the real crystal has a gap, even HSE06 may leave it too narrow or closed, since the structure was relaxed without one, which can move the bonds that set it.", "The undoped crystal's own electrons and holes change the coefficient by 10 μV/K or more up to 10²⁰ per cm³ at 300 K, up to 10²¹ at 600 K and up to 10²¹ at 900 K, and the second set's often at heavier doping and lower temperature too. Those values, of which some even have their sign reversed, hang on the overlap, and on giving electrons and holes the same relaxation time.", "The undoped values hang on the overlap, and the coefficient above all on the assumption that electrons and holes have the same relaxation time. At 300, 600 and 900 K the two sets disagree even in its sign, so the bands alone don't settle it.", "The highest power factor is sought among the dopings of 10¹⁷ to 10²¹ per cm³ that give the coefficient the carriers' own sign, and leave the Fermi level within 0.5 eV of the overlap. At 900 K it is still rising at one of those limits. At 300, 600 and 900 K its coefficient is under 100 μV/K in size, so the carriers' own conduction of heat would leave a poor thermoelectric."]}, "run_times": {"this_property": ["Our DFT code, r²SCAN single point with band energies, 6 runs (14 atoms, 200 k-points): from 8 s (bands at 22 k-points) to 27 s (bands at 168 k-points) on 16 vCPUs, summing to 1.7 min.", "Our DFT code, r²SCAN single point with band energies, 2 runs (14 atoms, 200 k-points): 24 s (bands at 4 k-points) and 28 s (bands at 12 k-points) on 4 vCPUs (Intel Xeon).", "Gaussian-process model of a hybrid's correction to the bands, 5 runs: 2 to 3 s each on 4 vCPUs (AMD EPYC), summing to 13 s.", "Our DFT code, HSE06 single point with band energies, 4 runs (14 atoms, 36 k-points, light settings): from 4.4 min (bands at 20 k-points) to 12 min (bands at 28 k-points) on 16 vCPUs (Intel Xeon), summing to 27 min.", "BoltzTraP2, band interpolation and Boltzmann transport (14 atoms, 11 bands, 690 irreducible k-points): 22 s on 4 vCPUs (AMD EPYC).", "BoltzTraP2, band interpolation and search for valleys (14 atoms, 11 bands, 690 irreducible k-points): 15 s on 4 vCPUs (AMD EPYC).", "Together these used 7.7 vCPU-hours."]}}